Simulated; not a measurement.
{"formula": "NiFeGaO4", "space_group": "P4_122", "property": "magnetic ground state among collinear orders", "method": {"name": "r²SCAN+U (U = 2.4 eV on Ni and 2.5 eV on Fe)", "program": "dft", "known_error": "On oxides and halides with a U in our tests, it told rightly whether a magnet has a net moment or is an antiferromagnet in 158 of 184, missed measured ordered moments by 0.3 μB on average, and gave an order to 10 of 11 that really have none. Its competing phases and elements may have used one too. Put on one zero, their energies agreed within 0.13 meV per atom in nine of ten, but about one magnetic run in fifty ended in another state."}, "notes": ["The moments are spins alone, and a site's is that within a sphere whose radius is about 0.4 of its atom's shortest bond.", "A label such as O1 counts that element's sites, in the structure's order.", "In our tests on oxides, the gap in r²SCAN with a U missed measured ones by 0.5 eV on average, and was about as often too wide as too narrow."], "caution": "Some of these results are doubtful; see the notes after them.", "structure": {"cell": {"a": 5.891, "c": 8.324}, "sites": [["Ni", "4a", 0, 0.2459, 0], ["Fe", "4b", 0.5, 0.2397, 0], ["Ga", "4c", 0.2518, 0.2518, 0.375], ["O", "8d", 0.0078, 0.2546, 0.7519], ["O", "8d", 0.2558, 0.4896, 0.993]], "relaxed_in": "r²SCAN+U (U = 2.4 eV on Ni and 2.5 eV on Fe)", "starting_structure": "a guess, made by putting other elements into another crystal's structure, and relaxing or resizing it with learned potentials"}, "values": {"magnetic_order": "antiferromagnetic", "kind_of_order_is_decided_in_this_method": true, "net_moment_μB_per_formula_unit": 0.0, "site_moments_μB": {"Ni": [1.69, -1.69], "Fe": [4.0, -4.0], "O1": [0.18, -0.18, 0.11, -0.11], "O2": [0.2, -0.2, 0.06, -0.06]}, "list_of_orders": [{"order": "the ground state's order (spins opposed in half of the Ni–Ni pairs at 2.92 Å, none of the Fe–Ni pairs at 2.93 Å and half at 2.95 Å)", "energy_meV_per_magnetic_atom": -1.3}, {"order": "spins opposed in half of the Ni–Ni pairs at 2.92 Å, half of the Fe–Ni pairs at 2.93 Å and none at 2.95 Å", "energy_meV_per_magnetic_atom": -0.9}, {"order": "spins opposed in none of the Ni–Ni pairs at 2.92 Å, half of the Fe–Ni pairs at 2.93 Å and half at 2.95 Å", "energy_meV_per_magnetic_atom": -0.1}, {"order": "parallel spins", "energy_meV_per_magnetic_atom": 0}, {"order": "spins opposed in all of the Ni–Ni pairs at 2.92 Å, half of the Fe–Ni pairs at 2.93 Å and half at 2.95 Å", "energy_meV_per_magnetic_atom": 2.2}, {"order": "Fe opposed to Ni (spins opposed in none of the Ni–Ni pairs at 2.92 Å, all of the Fe–Ni pairs at 2.93 Å and all at 2.95 Å)", "energy_meV_per_magnetic_atom": 9.2}]}, "ground_state": {"method": "r²SCAN+U", "program": "dft", "energy_above_hull_meV_per_atom": 16}, "notes_on_the_results": {"notes": ["By their coarse meshes of k-points, the list's energies can be several meV off.", "Spins are opposed in half of the Ni–Ni pairs at 2.92 Å and in none of the Fe–Ni pairs at 2.93 Å. The spins form (110) layers 2.1 Å apart, two up and two down.", "This is the lowest state found from 39 collinear starts. The list's distances and energies, per Ni or Fe atom, are from rougher runs with fewer k-points, on the structure relaxed from parallel spins. With the two compared states relaxed and with the full k-points, this state lies 1.6 meV per Ni or Fe atom below parallel spins. The list leaves out further states, from +3.2 up."]}}